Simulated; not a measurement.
{"formula": "NiIn2SnTe", "space_group": "P4/mmm", "property": "optical response and colour of a metal", "method": {"name": "r²SCAN+rVV10", "program": "dft", "known_error": "In our tests on 21 metals, its reflectance near 633 nm missed the measured one by 4 percentage points in the median, but by 19 to 28 in copper, TiN and AuAl₂, and in an earlier test by 38 in VN."}, "notes": ["The spectrum is that of independent particles, without local fields or spin–orbit coupling. The free electrons' damping isn't calculated, but taken as 0.1 eV. The transitions between bands are smeared by 0.1 eV, and their lifetimes, which would smooth peaks and dips, are left out.", "A reflectance is a flat surface's at normal incidence, and the colour is that of its mirror reflection in daylight. They and ε are means over polarisations. The film is free-standing and has that mean ε, and the sunlight is AM1.5G. The sphere is far smaller than the wavelength, and a value for a range is a mean over photon energy.", "The lowest plasmon is taken as the first energy at which ε₁ rises through zero with an ε₂ under 2, or under 5 if that zero is sharp. The strongest peak of energy loss can lie far higher. Over 8 eV ε₁ often grazes zero, so the plasmon can be many eV wide, and another zero could have counted. Its energy hasn't been tested against measurement."], "values": {"unscreened_plasma_energy_of_free_electrons_eV": 2.86, "least_unscreened_plasma_energy_over_polarisations_eV": 2.62, "polarisation_of_plasmon_and_onset": "along c", "lowest_plasmon_eV": 12.26, "interband_onset_eV": null, "reflectance_percent": {"450 nm": 61, "550 nm": 63, "633 nm": 61, "650 nm": 61}, "permittivity_at_633_nm": {"ε1": 5.2, "ε2": 39}, "interband_ε2": {"0.5 eV": 24, "0.75 eV": 29, "1 eV": 25, "1.25 eV": 26, "1.5 eV": 29, "2 eV": 37, "3 eV": 21, "5 eV": 4.9}, "colour_CIELAB": {"L*": 83, "a*": -2, "b*": 1, "C*": 2}, "sunlight_absorbed_by_an_opaque_piece_percent": 41, "daylight_through_a_10_nm_film_percent": 12, "width_of_hyperbolic_range_eV": 0.0, "absorption_of_a_small_sphere_in_water_um2_per_um3": {"400 to 700 nm": 9.3, "700 to 1350 nm": 3.0}, "mean_interband_ε2_from_800_to_2500_nm": 27}, "structure": {"cell": {"a": 5.011, "c": 4.909}, "sites": [["Ni", "1a", 0, 0, 0], ["In", "2f", 0, 0.5, 0], ["Sn", "1b", 0, 0, 0.5], ["Te", "1d", 0.5, 0.5, 0.5]], "relaxed_in": "r²SCAN+rVV10", "starting_structure": "a calculated one from the Alexandria database"}, "ground_state": {"method": "r²SCAN+rVV10", "program": "dft", "energy_above_hull_meV_per_atom": 139, "magnetic_order": "none"}, "notes_on_the_results": {"notes": ["The free electrons' plasma energy is 2.86 eV (2.6 across c and 3.3 along c). The plasmon is given for light polarised along c, where the crystal conducts best. That polarisation's ε₁ first rises through zero at 0.51 eV, but with an ε₂ of 33 that is too damped to count as a plasmon. The lowest zero that is sharp, or has little loss, is the plasmon at 12.26 eV.", "Up to 8 eV, the mean ε₂ of the transitions between bands has a local peak of 41 at 1.9 eV. For light polarised along c, the ε₂ of the transitions between bands is already over 1 at 0.3 eV, the lowest energy that is looked at, so no onset is given. A clear window, in which it stays under 1 just above the plasmon, is looked for only where the plasmon lies under 5 eV.", "At 633 nm, by axis, ε is 2.9 + 45i across c and 9.9 + 27i along c. Depending on the polarisation, it reflects 65% across c and 54% along c, a contrast of 10 points by the unrounded values.", "The absorption of a small sphere of it in water has no strong, clear peak between 0.5 and 5 eV, but rises to 91 μm² per μm³ by 5 eV. The sphere's plasmon needs ε₁ near −3.5 and a small ε₂.", "From 2.05 eV to 2.57 eV, ε₁ is negative for one polarisation and positive for another, and that is the widest of several such stretches. But to count as hyperbolic it has to be larger in size than ε₂ in both, and no such range is 0.05 eV wide. Within that stretch it comes nearest at 2.28 eV, where ε is −8.2 + 35i across c and 7.1 + 30i along c."]}, "run_times": {"this_property": ["r²SCAN+rVV10 single point with independent-particle optics (5 atoms, 432 k-points, 78 bands, k·p interpolation between the k-points): 44 s on 4 vCPUs (Intel Xeon)."]}}